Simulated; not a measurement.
{"formula": "W4MoCr5", "space_group": "P4/mmm", "property": "magnetic ground state among collinear orders", "method": {"name": "r²SCAN", "program": "dft", "known_error": "On metals of V to Ni other than oxides and halides in our tests, it told rightly whether a magnet has a net moment or is an antiferromagnet in 82 of 96, made strong magnets' net moments 14% too large on average, and gave moments to 13 of 22 that have no magnetic order. Its competing phases and elements may have used any of our builds. Put on one zero, their energies agreed within 0.13 meV per atom in nine of ten, but about one magnetic run in fifty ended in another state."}, "notes": ["The moments are spins alone, and a site's is that within a sphere whose radius is about 0.4 of its atom's shortest bond.", "A label such as W1 counts that element's sites, in the structure's order.", "The values with spin–orbit coupling rest on a further run, with no atom moved and the spins started along c. All the others leave it out.", "Moments that are too large can reverse the polarisation's sign, as they do in iron.", "r²SCAN puts the magnetic metals Cr, Fe and Co too low in energy beside many of their compounds, so one that has been made can seem unstable, most of all where that element is among its competing phases.", "In our tests r²SCAN made most magnetic metals' net moments too large, a few by over half. A weak moment can be several times too large, and even a large one may not be real."], "structure": {"cell": {"a": 3.008, "c": 15.052}, "sites": [["W", "2g", 0, 0, 0.1998], ["W", "2g", 0, 0, 0.4], ["Mo", "1a", 0, 0, 0], ["Cr", "1d", 0.5, 0.5, 0.5], ["Cr", "2h", 0.5, 0.5, 0.0996], ["Cr", "2h", 0.5, 0.5, 0.2999]], "relaxed_in": "r²SCAN", "starting_structure": "a calculated one from the Alexandria database"}, "values": {"magnetic_order": "ferrimagnetic", "kind_of_order_is_decided_in_this_method": false, "net_moment_μB_per_formula_unit": 0.42, "magnetisation_T": 0.036, "site_moments_μB": {"W1": -0.12, "W2": -0.1, "Mo": -0.19, "Cr1": 0.21, "Cr2": 0.3, "Cr3": 0.22}, "spin_polarisation_at_fermi_level_percent": -32, "with_spin_orbit": {"sizes_of_spin_moments_μB": {"W": 0.1, "Mo": 0.17, "Cr": 0.23}, "net_spin_moment_μB_per_formula_unit": 0.42}, "without_it_on_the_same_k_points": {"sizes_of_spin_moments_μB": {"W": 0.16, "Mo": 0.25, "Cr": {"from": 0.29, "to": 0.41}}, "net_spin_moment_μB_per_formula_unit": 0.62}}, "ground_state": {"method": "r²SCAN", "program": "dft", "energy_above_hull_meV_per_atom": 154}, "notes_on_the_results": {"notes": ["The polarisation is averaged over about 0.1 eV, and is negative since it favours the minority spin.", "The magnetic order is undecided, since the lowest states are too close to rank with confidence. One of them has no moments, and the values are for another. Spins are opposed in all of the Cr2–Mo pairs at 2.60 Å and in none of the Cr2–Cr2 pairs at 3.01 Å. DFT often gives a metal weak moments that the real one lacks, so this one's may not be real.", "This is the lowest state found from 19 collinear starts. With the full k-points, and relaxed only where that promised a gain, this state lies 0.9 meV per Mo or Cr atom below the state without moments. Relaxing this order promised next to no gain, so its structure is the one to which the parallel start relaxed.", "Its states at the Fermi level have no value with spin–orbit coupling, since the ground state and the further runs with it and without it don't all have the same net moment, which may or may not be the coupling's doing."]}}